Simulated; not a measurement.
{"material": "amorphous Ge₄₉Te₅₁", "nominal_atomic_percent": {"Ge": 49.0, "Te": 51.0}, "how_its_cells_were_made": "A learned potential (a NEP) cooled 6 melts of about 100 atoms (starting temperature 1200 K) at 0.7 to 2.1 K/ps, under 0.3 GPa, and another, PET-MAD, annealed them. VASP, in r²SCAN+rVV10 without spin, then relaxed each glass's atoms and volume at 0 K. The melts were cooled under a load, which was chosen to bring six trial glasses near their measured densities. So fast a quench leaves more disorder than a real glass has, and the composition may really crystallise or unmix.", "remarks": ["Some of these results are doubtful; see the notes after them."], "cell": "Number 3 of 5. One cell's values scatter about the glass's.", "atoms_in_the_cell": {"Ge": 49, "Te": 51}, "structure": {"method": "A learned potential's quench, last relaxed in r²SCAN+rVV10 by our DFT code.", "cubic_cell_side_angstrom": 14.504, "positions_angstrom": {"Ge": [[9.11, 8.24, 14.06], [2.93, 11.07, 8.28], [0.82, 5.42, 7.42], [10.4, 14.3, 5.68], [3.09, 10.09, 13.81], [13.98, 4.93, 5.43], [4.77, 14.47, 6.83], [10.26, 8.5, 4.16], [8.4, 13.95, 13.2], [13.58, 7.03, 13.49], [6.08, 8.69, 2.36], [5.14, 1.38, 2.0], [6.24, 4.53, 0.03], [11.56, 10.59, 5.17], [7.38, 9.88, 0.41], [9.68, 7.28, 1.86], [11.16, 11.09, 0.29], [5.44, 8.55, 4.86], [0.72, 8.68, 5.06], [14.06, 9.61, 11.19], [12.46, 14.39, 12.1], [10.82, 0.3, 1.26], [7.97, 7.19, 12.11], [5.97, 13.27, 13.67], [5.67, 8.08, 9.32], [3.59, 2.11, 14.31], [2.25, 9.83, 3.48], [2.77, 5.91, 13.95], [13.79, 6.1, 9.24], [7.61, 2.75, 8.35], [7.89, 10.69, 6.5], [2.13, 7.29, 6.52], [6.63, 12.75, 7.36], [12.37, 3.9, 12.39], [1.49, 1.88, 5.96], [10.13, 6.55, 8.6], [11.21, 6.04, 13.25], [1.22, 13.16, 7.29], [0.08, 13.06, 9.63], [2.81, 12.3, 0.59], [7.83, 5.17, 8.96], [0.19, 3.36, 13.47], [10.72, 2.11, 4.57], [13.96, 14.5, 3.77], [5.59, 4.62, 11.85], [6.75, 8.51, 6.97], [6.79, 1.72, 4.03], [7.93, 14.01, 9.15], [1.63, 13.66, 13.31]], "Te": [[2.1, 3.24, 8.11], [1.07, 3.48, 3.97], [10.26, 11.03, 7.53], [13.74, 0.62, 6.47], [7.23, 2.04, 0.47], [12.48, 2.07, 2.55], [4.03, 14.37, 12.31], [8.74, 12.35, 11.02], [5.77, 10.67, 12.98], [7.98, 13.98, 4.54], [7.12, 6.23, 2.19], [2.91, 8.4, 8.74], [5.71, 2.43, 6.42], [10.77, 1.79, 12.88], [14.46, 9.49, 13.91], [13.58, 7.03, 3.91], [9.74, 1.23, 8.28], [8.38, 4.62, 11.7], [3.07, 0.06, 4.78], [1.06, 11.87, 2.46], [8.43, 10.47, 3.92], [12.42, 8.07, 8.31], [0.12, 0.84, 10.99], [11.03, 5.11, 1.21], [8.78, 12.21, 0.87], [4.06, 10.76, 5.16], [5.36, 7.25, 12.55], [14.06, 10.71, 6.19], [1.74, 11.33, 10.91], [12.09, 9.44, 2.05], [3.92, 4.44, 1.43], [12.53, 3.87, 9.79], [6.41, 1.36, 10.23], [5.15, 5.3, 9.11], [11.7, 13.0, 3.53], [8.64, 3.56, 3.98], [3.47, 8.46, 1.48], [8.83, 8.53, 9.98], [8.71, 6.93, 6.24], [2.49, 3.73, 12.17], [5.21, 13.05, 1.7], [12.0, 12.62, 10.23], [11.61, 4.1, 6.11], [0.71, 7.07, 11.31], [3.93, 6.38, 4.9], [10.64, 9.82, 12.58], [3.03, 0.09, 8.77], [0.37, 5.43, 0.71], [5.37, 11.42, 9.31], [1.01, 1.32, 0.52], [12.79, 13.25, 0.07]]}}, "density": {"method": "The volume that VASP's r²SCAN+rVV10 gave after the learned potential's quench.", "known_error": "It was about 4% under the measured density in 32 chalcogenide glasses and films.", "g_per_cm3": 5.48}, "thermal_conductivity": {"method": "Calculated by the harmonic theory of Allen and Feldman, in r²SCAN+rVV10 without spin, by our plane-wave PAW DFT code. That relaxed the cell's atoms again at its volume, to 0.003 eV/Å, and found its force constants by perturbation theory, at 300 eV and Γ. They were interpolated to 4×4×4 wavevectors. The long-ranged forces of the Born charges are left out in this cell, where the filled and empty levels at that k-point, which may be a defect's, lie within 0.5 eV, and the levels there are smeared by 0.05 eV. A mode's diffusivity sums its couplings to the others by the heat flux, and we gave that sum's delta function a Gaussian's standard deviation of 0.33 meV, which is four spacings of the lower half of the modes. The modes have Bose–Einstein statistics, and the structure is frozen at every temperature. Anharmonicity, the long free paths of sound waves, any electrons' heat and a film's interfaces are left out.", "known_error": "It usually reads low, and it failed its check on changes. For about 35 chalcogenide glasses and films at room temperature, it gave a median of about 0.75 of the measured value, and 0.6 to 1.15 for eight in ten. Most bulk selenides read about 0.7, as did Ge₂Sb₂Te₅, the best-measured film, while one laboratory's films and two Te-rich glasses mostly read high. It followed the changes among bulk Ge–Ga–Se glasses, but among like tellurides it did worse than assuming none. Other temperatures are unchecked, and many such glasses soften or crystallise below 600 K.", "at_300_k_w_per_m_k": 0.168, "along_x_y_and_z_at_300_k_w_per_m_k": [0.175, 0.175, 0.155], "by_temperature_w_per_m_k": {"100 K": 0.156, "150 K": 0.163, "200 K": 0.166, "250 K": 0.167, "300 K": 0.168, "400 K": 0.169, "500 K": 0.169, "600 K": 0.169}}, "notes_on_the_results": {"remarks": ["2 of the 6 melts showed Bragg peaks at first, and ended amorphous only when cooled again, faster.", "1 of the 6 melts ended with crystallites or stacked layers, and is left out."]}, "run_times": ["r²SCAN+rVV10 relaxation, perturbation theory and Allen–Feldman sums in our DFT code (100 atoms): 990 s on 16 vCPUs (AMD EPYC)."]}